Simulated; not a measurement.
{"step": "HCl* → Cl* + H*", "covered_by": "Si*, 9 in the cell, or 5.9 a nm²", "face": "TaSi₂(10-12)", "about": "Part of a network of reactions for the thermal atomic layer deposition of TaSi2 on itself. The slab was cut from the crystal at rev-vdW-DF2's lattice (a = 4.800, c = 6.586 Å), and is 7.6 Å thick, with its lowest 52% of atoms held and Si outermost. In rev-vdW-DF2 it had the lowest surface energy of 24 endings of 6 low-index faces that aren't polar, each in its smallest cell, at chemical potentials midway between those of the film's equilibria with its two neighbouring solids. In rev-vdW-DF2's tests of this slab with Cl, CO and an adatom, a finer k-mesh than the energies' moved an energy of adsorption by up to 0.009 eV (0.6%), a wider cell (where the site was the same) by 0.01 eV (0.7%), and more held layers by 0.06 eV (3.8%), where the percentages are of those energies' mean size.", "method": "Plane-wave PAW DFT in our DFT code. rev-vdW-DF2 made the structures and vibrations, from starts that learned potentials proposed, and r²SCAN+rVV10, optB88-vdW and RPBE are single points on those structures. optB88-vdW is close kin to rev-vdW-DF2, so their agreement shows little. RPBE has no dispersion, so it binds large fragments too weakly, to the slab and to each other. A star marks what is adsorbed. Energies are electronic, with no zero-point energy unless they say so. PET-MAD ran with D3 dispersion. The slab is Ta27Si60, with its lowest 45 atoms held, in a cell of 1.53 nm² by 25 Å, with a dipole correction. Its k-mesh is 2×2 shifted for structures and 3×3 shifted for energies, which are extrapolated from a Gaussian smearing of 0.2 eV. Each energy had a search for lower electronic states. rev-vdW-DF2's also tested for a magnet, and the other methods have spin only where it found one. In a bond or a structure the slab's atoms are marked (s) and the layer's (l), and z is from the slab's highest atom under the layer alone. Atoms count as bonded within 1.22 times the sum of their covalent radii plus 0.1 Å, and hollows of different stacking aren't told apart. Wavenumbers are with the slab held still, so by the reduced mass the stretch of a bond to one of its atoms is too low, by up to about half where that atom is much the lighter. The layer is held still too, so the stretch of a heavy atom's bond to one of its light atoms can be several times too low. The layer serves as the surface. Its atoms stay near their places in the lowest arrangement found in which all touch the slab, and none of the slab's moves by over about 1.8 Å. Each energy is taken against that layer alone. Whatever the equation names is added to the whole layer. Whether such a layer would form, or last at a process's temperature, isn't tested here. Each reactant and product is at its lowest found, in a cell of its own with the whole layer.", "the_layer_alone_in_rev-vdW-DF2": {"copies_by_their_bonds": {"Si to 2 Si and 2 Ta": 3, "Si to 2 Si and 1 Ta": 2, "Si to 3 Si and 1 Ta": 2, "Si to 1 Si and 2 Ta": 1, "Si to 3 Si and 2 Ta": 1}, "contacts_of_bonding_length_between_copies": {"Si–Si": 8}}, "search": "The learned potential PET-MAD began 18 scans and 40 guesses with the bonds half made, and refined the lowest. DFT tried 3 of its lowest paths, and a lower one may exist. Moves between sites are taken to be faster than the step.", "known_errors": ["Against 15 barriers of small molecules on Ru, Rh, Ir and NiAl, derived from measurements (three are those of functionals that match molecular beams, one of them RPBE), the mean absolute error was 0.41 eV (46% of the mean size) in rev-vdW-DF2, 0.50 (55%) in r²SCAN+rVV10, 0.35 (39%) in optB88-vdW and 0.16 (18%) in RPBE. On average rev-vdW-DF2 put the 7 from the gas 0.56 eV (77%) too low, the 5 splittings on the surface 0.29 eV (31%) too low and the 3 recombinations 0.28 eV (22%) too high. In rev-vdW-DF2, 29 differences between them of over 0.2 eV (0.87 on average) were 58% off, and 86% had the right sign. So rev-vdW-DF2 missed our pass mark (0.2 eV and 25%, with differences under 50% off and 85% right in sign). RPBE met it. Trends between faces are barely tested. No measured case had a halogen, a precursor or a large ligand, or was on Mo or a silicide.", "That check is of clean faces. Among spectators only two values were checked, water's binding among O on Ru and CO's barrier to burning among O on Rh (with 0.44 of a layer, against the measured 0.5), and the mean absolute error was 0.18 eV (20% of the mean size) in rev-vdW-DF2, 0.33 (37%) in r²SCAN+rVV10, 0.18 (21%) in optB88-vdW and 0.27 (30%) in RPBE. These are too few for a pass.", "A lower arrangement may exist. A fragment that is no step's reactant has seldom had such a start.", "Of 161 random states and tops on covered faces, a search twice as long from another seed found one lower by over 0.1 eV for 29 (18%), by 1.12 eV at most, and only a higher one for 25. It found one for 1 of the 2 that had none.", "In 14 random cases with no spin in the narrower cells, VASP's r²SCAN+rVV10 gave the saddles' heights over their two ends within 0.008 eV of this program's on average (1.0% of their mean size), and 0.04 eV at worst."], "outcome": "The top is a saddle that was converged on DFT's forces, with a negative curvature along its mode. DFT relaxations from its two sides gave the structures before and after it. Those could stop at 0.05 eV/Å, so either may be a shelf and no true minimum.", "top_above_the_reactants_eV": {"covered": {"rev-vdW-DF2": 0.09, "r²SCAN+rVV10": 0.12, "optB88-vdW": 0.12, "RPBE": 0.15, "range": "0.06 eV, 50% of their mean size (0.03 eV without RPBE)"}, "clean": {"rev-vdW-DF2": 0.09, "r²SCAN+rVV10": 0.08, "optB88-vdW": 0.12, "RPBE": 0.18}}, "top_above_the_free_molecule_eV": {"covered": {"rev-vdW-DF2": -0.19, "r²SCAN+rVV10": -0.16, "optB88-vdW": -0.2, "RPBE": 0.2, "range": "0.40 eV, 213% of their mean size (0.04 eV without RPBE)", "signs": "differ, but only by RPBE's"}, "clean": {"rev-vdW-DF2": -0.15, "r²SCAN+rVV10": -0.16, "optB88-vdW": -0.16, "RPBE": 0.19}}, "top_above_the_products_eV": {"covered": {"rev-vdW-DF2": 1.29, "r²SCAN+rVV10": 1.52, "optB88-vdW": 1.31, "RPBE": 1.31, "range": "0.23 eV, 17% of their mean size (0.23 eV without RPBE)"}, "clean": {"rev-vdW-DF2": 1.56, "r²SCAN+rVV10": 1.75, "optB88-vdW": 1.54, "RPBE": 1.31}}, "reaction_energy_eV": {"covered": {"rev-vdW-DF2": -1.2, "r²SCAN+rVV10": -1.4, "optB88-vdW": -1.19, "RPBE": -1.16, "range": "0.24 eV, 19% of their mean size (0.21 eV without RPBE)", "signs": "agree"}, "clean": {"rev-vdW-DF2": -1.46, "r²SCAN+rVV10": -1.68, "optB88-vdW": -1.41, "RPBE": -1.14}}, "rise_of_the_top_from_the_clean_face_eV": {"rev-vdW-DF2": -0.04, "r²SCAN+rVV10": 0.0, "optB88-vdW": -0.04, "RPBE": 0.01, "range": "0.05 eV, of values near zero (0.04 eV without RPBE)", "signs": "too near zero to tell"}, "rates": {"about": "By transition-state theory, at kT/h over the highest in free energy of the top and the two sides, with no tunnelling, diffusion or count of equivalent paths. Where two fragments meet, a constant is per site, and is to be multiplied by both coverages. The adsorbate's atoms vibrate harmonically on a rigid slab, with imaginary modes and those under 50 cm⁻¹ raised to that, which understates the entropy of what is loosely bound. They leave out the layer's own vibrations and the entropy of its arrangements.", "°C": [200, 300, 400], "forward": {"rev-vdW-DF2_zero_point_change_to_the_top_eV": -0.05, "rev-vdW-DF2_prefactor_over_the_top_at_300_°C_per_s": "2.3e+11", "log10_rate_constant_per_s": {"rev-vdW-DF2": [11.0, 11.1, 11.1], "r²SCAN+rVV10": [10.7, 10.8, 10.9], "optB88-vdW": [10.7, 10.8, 10.9], "RPBE": [10.4, 10.6, 10.7], "range": [0.6, 0.5, 0.4], "range_without_RPBE": [0.3, 0.3, 0.2]}}, "backward": {"rev-vdW-DF2_zero_point_change_to_the_top_eV": -0.08, "rev-vdW-DF2_prefactor_over_the_top_at_300_°C_per_s": "6.5e+12", "log10_rate_constant_per_s": {"rev-vdW-DF2": [-0.2, 2.1, 3.8], "r²SCAN+rVV10": [-2.6, 0.1, 2.0], "optB88-vdW": [-0.4, 2.0, 3.6], "RPBE": [-0.3, 2.0, 3.6], "range": [2.4, 2.0, 1.8], "range_without_RPBE": [2.4, 2.0, 1.8]}}, "from_the_gas": {"about": "Of an ideal gas that is trapped at every collision, and then either leaves or takes this step, on 15 sites a nm².", "collisions_per_site_and_s_at_10_Pa": [13000.0, 12000.0, 11000.0], "log10_chance_per_collision": {"rev-vdW-DF2": [-0.4, -0.6, -0.8], "r²SCAN+rVV10": [-0.6, -0.8, -1.0], "optB88-vdW": [-0.3, -0.6, -0.8], "RPBE": [-4.3, -3.9, -3.6], "range": [4.0, 3.3, 2.8], "range_without_RPBE": [0.3, 0.2, 0.2]}}}, "in_rev-vdW-DF2": {"apart": {"HCl*": "no bond to the slab", "Cl*": "Cl to 1 Si", "H*": "H to 1 Si"}, "along_the_path": {"before": {"eV_against_the_top_on_the_structures_mesh": -0.05, "parting_Cl1–H2_Å": 1.33, "bonded": "no bond to the slab"}, "top": {"eV_against_the_top_on_the_structures_mesh": 0.0, "parting_Cl1–H2_Å": 1.45, "bonded": "Cl to 1 Si"}, "after": {"eV_against_the_top_on_the_structures_mesh": -0.88, "parting_Cl1–H2_Å": 2.64, "bonded": "Cl to 1 Si; H to 1 Si"}}, "at_the_top": {"bonds_to_the_slab_Å": {"Cl1–Si(s)": [2.71]}, "own_bonds_Å": {"Cl1–H2": 1.45}, "bader_charge_e": -0.2, "bader_charges_e": {"Cl1": -0.39, "H2": 0.18}, "work_function_eV": {"the_layer_alone": 4.92, "with_it": 5.02}, "wavenumbers_cm-1": "140i 45 126 539 603 993", "structure_Å": "Cl1 0.00 0.00 2.52; H2 1.23 -0.46 1.90; Si(s) -0.61 0.48 -0.07"}}, "run_times": ["a search for a fragment's layers with the learned potential PET-MAD (120 atoms): 3,167 s on 16 vCPUs (AMD EPYC).", "anneals by molecular dynamics, and relaxations with a learned potential, and not DFT (96 atoms): 132 s on one shared H100.", "relaxations with a learned potential, and not DFT (96 atoms): 1 s on one shared H100.", "rev-vdW-DF2 relaxation of a slab in our DFT code, 4 runs (96 atoms): 66 to 130 s each on 16 vCPUs (AMD EPYC, Intel Xeon).", "rev-vdW-DF2 single point on a slab in our DFT code, with a search for lower electronic states, 4 runs (96 to 98 atoms): 49 to 615 s each on 16 vCPUs (AMD EPYC, Intel Xeon).", "a search for a fragment's poses with the learned potential PET-MAD (98 atoms): 251 s on 16 vCPUs (Intel Xeon).", "a search for a step's saddles with the learned potential PET-MAD (98 atoms): 924 s on 16 vCPUs (AMD EPYC).", "rev-vdW-DF2 search for a saddle and its ends in our DFT code, with the learned potential PET-MAD choosing the steps (98 atoms): 1,060 s on 16 vCPUs (AMD EPYC).", "r²SCAN+rVV10 single point on a slab in our DFT code, with a search for lower electronic states, 2 runs (96 to 98 atoms): 274 to 573 s each on 16 vCPUs (Intel Xeon).", "optB88-vdW single point on a slab in our DFT code, with a search for lower electronic states, 2 runs (96 to 98 atoms): 49 to 76 s each on 16 vCPUs (AMD EPYC, Intel Xeon).", "RPBE single point on a slab in our DFT code, with a search for lower electronic states, 2 runs (96 to 98 atoms): 39 to 56 s each on 16 vCPUs (AMD EPYC, Intel Xeon).", "rev-vdW-DF2 force constants of an adsorbate by finite differences in our DFT code (98 atoms): 269 s on 16 vCPUs (AMD EPYC)."]}